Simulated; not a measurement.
{"step": "Rh(Me-amd)* + H* → Rh* + HMe-amd*", "abbreviations": {"HMe-amd": "N,N'-dimethylacetamidine, C4H10N2", "Me-amd": "N,N'-dimethylacetamidinate, C4H9N2"}, "face": "Rh(111)", "about": "Part of a network of reactions for the thermal atomic layer deposition of Rh on itself. The slab was cut from the crystal at rev-vdW-DF2's lattice (a = 3.811 Å), and is 6.6 Å thick, with its lowest 50% of atoms held. In rev-vdW-DF2's tests of this slab with Cl, CO and an adatom, a finer k-mesh than the energies' moved an energy of adsorption by up to 0.01 eV (0.6%), a wider cell (where the site was the same) by 0.04 eV (2.1%), and more held layers by 0.06 eV (3.0%), where the percentages are of those energies' mean size. The clean slab has no moment in rev-vdW-DF2, but r²SCAN+rVV10 has a magnetic state that is 3 meV an atom lower, which isn't used.", "method": "Plane-wave PAW DFT in our DFT code. rev-vdW-DF2 made the structures and vibrations, from starts that learned potentials proposed, and r²SCAN+rVV10, optB88-vdW and RPBE are single points on those structures. optB88-vdW is close kin to rev-vdW-DF2, so their agreement shows little, and RPBE has no dispersion, so it binds large fragments too weakly. A star marks what is adsorbed. Each fragment is alone in its cell on a clean face, where a film that grows is crowded and rough. Energies are electronic, with no zero-point energy unless they say so. The slab is Rh64, with its lowest 32 atoms held, in a cell of 1.01 nm² by 25 Å, with a dipole correction. Its k-mesh is 2×2 shifted for structures and 3×3 shifted for energies, which are extrapolated from a Gaussian smearing of 0.2 eV. Each energy had a search for lower electronic states. rev-vdW-DF2's also tested for a magnet, and the other methods have spin only where it found one. Wavenumbers are with the slab held still, so by the reduced mass the stretch of a bond to one of its atoms is too low, by up to about half where that atom is much the lighter. Reactants and products are each at their lowest found, and apart, from runs that aren't among those timed here. Atoms count as bonded within 1.22 times the sum of their covalent radii plus 0.1 Å, and hollows of different stacking aren't told apart.", "search": "The learned potential PET-MAD began 64 scans, and refined the lowest, which it also tried at 24 other places. Another learned potential climbed from 32 copies of the lowest tops. DFT tried 3 of the lowest paths, and a lower one may exist. Moves between sites and conformers are taken to be faster than the step. One calculator jumped between all these structures, which is the likely cause of any warning on its trajectory's energy.", "known_errors": ["Against 15 barriers of small molecules on Ru, Rh, Ir and NiAl, derived from measurements (three are those of functionals that match molecular beams, one of them RPBE), the mean absolute error was 0.41 eV (46% of the mean size) in rev-vdW-DF2, 0.50 (55%) in r²SCAN+rVV10, 0.35 (39%) in optB88-vdW and 0.16 (18%) in RPBE. On average rev-vdW-DF2 put the 7 from the gas 0.56 eV (77%) too low, the 5 splittings on the surface 0.29 eV (31%) too low and the 3 recombinations 0.28 eV (22%) too high. In rev-vdW-DF2, 29 differences between them of over 0.2 eV (0.87 on average) were 58% off, and 86% had the right sign. So rev-vdW-DF2 missed our pass mark (0.2 eV and 25%, with differences under 50% off and 85% right in sign). RPBE met it. Trends between faces are barely tested. No measured case had a halogen, a precursor or a large ligand, or was on Mo or a silicide.", "In all 26 whole reactions that were checked against tabulated enthalpies (of metal halides, carbonyls and RuO₄), all four methods put the way from the gaseous precursor to the film too far uphill, by a mean 1.6 to 1.9 eV a molecule (47% to 57% of the mean size). Their spread doesn't show this error, and how it's shared among the steps is unknown.", "A random 162 steps were searched again on PET-MAD alone, about three times as hard and from another seed. In rev-vdW-DF2 its top was over 0.1 eV lower (about 14% of a typical barrier) in 24, and that much higher in 11. Only 10 of the lower ones were converged saddles that lead to the products, and those were at most 0.5 eV lower.", "As a test of the program alone, VASP made r²SCAN+rVV10 single points on the same structures for 1099 steps of smaller fragments without spin. Its barriers differed from our DFT code's by a mean 0.004 eV (0.6% of their mean size), and by at most 0.03."], "outcome": "The top is a saddle that was converged on DFT's forces, with a negative curvature along its mode. DFT relaxations from its two sides gave the structures before and after it. Those could stop at 0.05 eV/Å, so either may be a shelf and no true minimum. It's the highest point of a path of several stages, not all of which DFT followed.", "top_above_the_reactants_eV": {"rev-vdW-DF2": 0.66, "r²SCAN+rVV10": 0.77, "optB88-vdW": 0.63, "RPBE": 0.53, "range": "0.24 eV, 37% of their mean size (0.14 eV without RPBE)"}, "reaction_energy_eV": {"rev-vdW-DF2": 0.08, "r²SCAN+rVV10": 0.15, "optB88-vdW": 0.1, "RPBE": 0.21, "range": "0.13 eV, 96% of their mean size (0.07 eV without RPBE)", "signs": "agree"}, "rates": {"about": "By transition-state theory, at kT/h over the highest in free energy of the top and the two sides, with no tunnelling, diffusion or count of equivalent paths. Where two fragments meet, a constant is per site, and is to be multiplied by both coverages. The adsorbate's atoms vibrate harmonically on a rigid slab, with imaginary modes and those under 50 cm⁻¹ raised to that, which understates the entropy of what is loosely bound.", "°C": [200, 300, 400], "forward": {"rev-vdW-DF2_zero_point_change_to_the_top_eV": -0.06, "rev-vdW-DF2_prefactor_over_the_top_at_300_°C_per_s": "2.4e+13", "log10_rate_constant_per_s": {"rev-vdW-DF2": [7.0, 8.2, 9.0], "r²SCAN+rVV10": [5.7, 7.1, 8.1], "optB88-vdW": [7.2, 8.4, 9.2], "RPBE": [8.3, 9.0, 9.5], "range": [2.6, 1.9, 1.4], "range_without_RPBE": [1.5, 1.3, 1.1]}}, "backward": {"rev-vdW-DF2_zero_point_change_to_the_top_eV": -0.22, "rev-vdW-DF2_prefactor_over_the_top_at_300_°C_per_s": "1.6e+14", "log10_rate_constant_per_s": {"rev-vdW-DF2": [10.3, 11.1, 11.6], "r²SCAN+rVV10": [9.7, 10.6, 11.2], "optB88-vdW": [10.7, 11.4, 11.9], "RPBE": [13.0, 13.1, 13.1], "range": [3.3, 2.5, 1.9], "range_without_RPBE": [1.0, 0.8, 0.7]}}}, "in_rev-vdW-DF2": {"apart": {"Rh(Me-amd)*": "Rh to 4 Rh; N to 1 Rh (×2)", "H*": "H to 3 Rh", "Rh*": "Rh to 3 Rh", "HMe-amd*": "N to 2 Rh; C to 1 Rh; N to 1 Rh"}, "along_the_path": {"before": {"eV_against_the_top_on_the_structures_mesh": -0.34, "parting_Rh1–N12_Å": 1.99, "forming_N6–H17_Å": 3.06, "bonded": "Rh to 3 Rh; N to 1 Rh; H to 1 Rh"}, "top": {"eV_against_the_top_on_the_structures_mesh": 0.0, "parting_Rh1–N12_Å": 2.03, "forming_N6–H17_Å": 1.65, "bonded": "Rh to 3 Rh; N to 1 Rh"}, "after": {"eV_against_the_top_on_the_structures_mesh": -0.74, "parting_Rh1–N12_Å": 2.04, "forming_N6–H17_Å": 1.04, "bonded": "Rh to 3 Rh; N to 1 Rh"}}, "at_the_top": {"bonds_to_the_slab_Å": {"Rh1–Rh(s)": [2.46, 2.59, 2.63], "N6–Rh(s)": [2.12]}, "own_bonds_Å": {"C2–N6": 1.46, "N6–C7": 1.38, "C7–C8": 1.5, "Rh1–N12": 2.03, "C7–N12": 1.32, "N12–C13": 1.46, "Rh1–H17": 1.66}, "bader_charge_e": 0.04, "bader_charges_e": {"Rh1": 0.17, "C2": 0.31, "N6": -0.98, "C7": 0.96, "C8": 0.01, "N12": -1.07, "C13": 0.32}, "work_function_eV": {"clean": 5.43, "with_it": 4.05}, "d_band_centre_of_the_bonded_atoms_when_clean_eV": -1.77, "largest_move_of_a_slab_atom_Å": 0.16, "wavenumbers_cm-1": "604i 56 67 72 89 107 120 156 166 177 194 222 238 286 307 341 372 523 549 621 672 785 946 989 1019 1062 1065 1092 1119 1131 1251 1303 1345 1375 1384 1402 1405 1415 1422 1433 1435 1503 2828 2883 2904 2931 2945 2967 2991 3019 3035", "structure_Å": "Rh1 0.00 0.00 2.00; C2 1.40 -3.92 2.86; H3 2.42 -3.74 2.47; H4 1.42 -3.81 3.96; H5 1.13 -4.97 2.61; N6 0.50 -2.94 2.26; C7 -0.65 -2.66 2.97; C8 -1.45 -3.77 3.59; H9 -2.52 -3.67 3.33; H10 -1.11 -4.75 3.24; H11 -1.38 -3.74 4.69; N12 -0.99 -1.40 3.10; C13 -2.28 -1.03 3.67; H14 -2.43 -1.50 4.66; H15 -2.32 0.06 3.79; H16 -3.10 -1.33 2.99; H17 0.93 -1.38 1.99; Rh(s) 1.59 -0.72 0.04; Rh(s) 0.25 1.66 0.03; Rh(s) -1.17 -0.75 -0.03; Rh(s) 0.25 -3.10 0.15"}}, "run_times": ["a search for a fragment's poses with the learned potential PET-MAD (80 atoms): 694 s on 16 vCPUs (AMD EPYC).", "a search for a step's saddles with the learned potential PET-MAD (81 atoms): 5,896 s on 16 vCPUs (Intel Xeon).", "rev-vdW-DF2 search for a saddle and its ends in our DFT code, with the learned potential PET-MAD choosing the steps, 2 runs (81 atoms): 670 to 765 s each on 16 vCPUs (AMD EPYC).", "rev-vdW-DF2 relaxation of a slab in our DFT code (64 atoms): 27 s on 16 vCPUs (AMD EPYC).", "rev-vdW-DF2 single point on a slab in our DFT code, with a search for lower electronic states, 3 runs (64 to 81 atoms): 18 to 445 s each on 16 vCPUs (AMD EPYC).", "r²SCAN+rVV10 single point on a slab in our DFT code, with a search for lower electronic states, 2 runs (64 to 81 atoms): 101 to 282 s each on 16 vCPUs (AMD EPYC).", "optB88-vdW single point on a slab in our DFT code, with a search for lower electronic states, 2 runs (64 to 81 atoms): 40 to 64 s each on 16 vCPUs (AMD EPYC).", "RPBE single point on a slab in our DFT code, with a search for lower electronic states, 2 runs (64 to 81 atoms): 29 to 43 s each on 16 vCPUs (AMD EPYC).", "searches for saddles and their ends with a learned potential, and not DFT (81 atoms): 19 s on one shared H100.", "rev-vdW-DF2 force constants of an adsorbate by finite differences in our DFT code, 3 runs (81 atoms): 630 to 1,762 s each on 16 vCPUs (AMD EPYC, Intel Xeon)."]}